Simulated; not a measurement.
{"formula": "Sc6GeS4", "space_group": "Cmcm", "property": "surface energy and work function", "of": {"face": "(0 0 1)", "terminations": ["half a plane of S, with Sc at 0.77 Å and S at 1.54 Å beneath it as cut", "half a plane of S, with Sc at 0.82 Å beneath it as cut"]}, "method": {"name": "r²SCAN on a slab", "program": "dft", "known_error": "In our r²SCAN tests, work functions were 0.2 eV too low on average and up to 0.7 (37 faces of 16 crystals), and five elements' mean surface energies within 21% of measurement; compounds' are untested."}, "notes": ["The surface stress is rough: in our test on one face of a metal, it went from 0.8 to 1.9 N/m with the mesh and the thickness.", "The cut leaves half of one plane on each side, and a face that ends in a whole plane can have very different values.", "The cut breaks 22.3 Sc–S (2.53 to 2.61 Å) and 22.3 Sc–Sc (3.62 to 3.67 Å) bonds per nm², for the two new faces together.", "The slab's two sides differ, so its energy and stress are their means, and any pair of numbers is in the order of the terminations.", "The slab is bare and stoichiometric. A learned potential (PET-OMat) chose its cut and starting positions, from which r²SCAN relaxed it, with its middle held. A reconstruction may have been missed, and no other thickness was tried."], "structure": {"cell": {"a": 3.714, "b": 12.057, "c": 18.427}, "sites": [["Sc", "4a", 0, 0, 0], ["Sc", "4c", 0, 0.1688, 0.25], ["Sc", "8f", 0, 0.273, 0.5862], ["Sc", "8f", 0, 0.4529, 0.1656], ["Ge", "4c", 0, 0.8327, 0.25], ["S", "8f", 0, 0.0899, 0.125], ["S", "8f", 0, 0.3618, 0.0417]], "relaxed_in": "r²SCAN", "starting_structure": "a calculated one from the Alexandria database", "slab": {"atoms": 44, "thickness_A": 18.4, "surface_cell": {"a": 6.31, "b": 7.43, "gamma": 107.1}}}, "values": {"mean_surface_energy_J_per_m2": 1.09, "work_function_eV": [3.39, 3.86], "mean_tensile_surface_stress_averaged_over_directions_N_per_m": 1.1, "outer_atoms_move_out_from_slab_middle_A": [{"S": 0.06}, {"S": -0.05}]}, "ground_state": {"method": "r²SCAN", "program": "dft", "energy_above_hull_meV_per_atom": 14, "magnetic_order": "none"}, "notes_on_the_results": {"notes": ["Another cut of this face gives 1.24 J/m², as the mean of its two sides.", "Another cut of this face gives 1.16 J/m²."]}, "run_times": {"this_property": ["The learned potential PET-OMat, first guess at the structure, which DFT may not use (22 atoms): 10 s on 4 vCPUs (Intel Xeon).", "The learned potential PET-OMat, screening and relaxations of candidate slabs, 4 runs: from 10 s (at most 112 atoms) to 3.5 min (at most 112 atoms, 13 faces) on 16 vCPUs (AMD EPYC), summing to 5.9 min.", "r²SCAN relaxation in a fixed cell (88 atoms, 10 k-points, cell with vacuum, 6 steps): 7 s on one H100 GPU.", "r²SCAN relaxation in a fixed cell, 4 runs (cell with vacuum): from 64 s (22 atoms, 60 k-points, 5 steps) to 1.7 min (132 atoms, 6 k-points, 6 steps) on 16 vCPUs (AMD EPYC), summing to 5.1 min.", "r²SCAN single point, 9 runs: from 49 s (44 atoms, 75 k-points, cell with vacuum) to 2.2 min (132 atoms, 15 k-points, cell with vacuum) on 16 vCPUs (AMD EPYC), summing to 13 min.", "r²SCAN single point (22 atoms, 504 k-points): 1.8 min on 4 vCPUs (Intel Xeon 6975P-C).", "Together these used 6.5 vCPU-hours and 7 s of an H100.", "These runs were for 5 cuts of its faces together."]}}